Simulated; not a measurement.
{"material": "amorphous Fe₇₄Si₁₆Ta₁₀", "nominal_atomic_percent": {"Fe": 74.0, "Si": 16.0, "Ta": 10.0}, "how_its_cells_were_made": "The learned potential PET-OMat-S 1.0 cooled 4 melts of about 100 atoms (starting temperature 1900 to 2200 K) at 20 to 24 K/ps, with its pressure corrected to DFT's, to 45% of their starting temperature, and then to 300 K in a few ps. VASP, in r²SCAN at one k-point, with collinear spin from a ferromagnetic start, then relaxed each glass's atoms and volume at 0 K. So fast a quench leaves more disorder than a real glass has, and the composition may really crystallise or unmix.", "cell": "Number 4 of 4. One cell's values scatter about the glass's.", "atoms_in_the_cell": {"Fe": 74, "Si": 16, "Ta": 10}, "structure": {"method": "A learned potential's quench, relaxed in r²SCAN by VASP.", "cubic_cell_side_angstrom": 10.764, "positions_angstrom": {"Fe": [[5.7, 1.23, 5.66], [7.81, 5.47, 3.64], [2.52, 3.67, 7.06], [6.29, 4.2, 1.95], [3.5, 2.98, 4.86], [0.54, 9.08, 2.22], [4.25, 0.04, 2.46], [4.65, 6.64, 5.78], [7.42, 3.45, 10.69], [7.51, 10.58, 9.69], [0.28, 2.7, 1.49], [9.82, 5.88, 5.18], [0.34, 8.31, 5.06], [6.57, 3.16, 4.25], [1.68, 4.46, 9.29], [5.86, 9.18, 2.51], [2.8, 2.24, 9.21], [0.63, 0.0, 4.5], [1.26, 5.12, 0.94], [2.5, 9.26, 3.58], [9.91, 1.83, 6.32], [6.34, 8.07, 6.55], [8.92, 3.69, 4.85], [5.53, 10.29, 7.4], [3.99, 8.46, 7.39], [9.86, 0.06, 8.84], [4.6, 9.26, 4.97], [7.96, 8.14, 2.59], [9.07, 4.79, 7.16], [2.59, 3.15, 0.68], [4.01, 7.31, 3.4], [5.35, 9.9, 10.74], [7.89, 10.5, 1.94], [10.66, 2.28, 3.85], [2.48, 10.12, 6.27], [2.22, 7.37, 1.24], [6.2, 6.62, 2.14], [1.0, 8.96, 10.34], [5.3, 6.32, 8.04], [1.98, 1.09, 2.64], [3.26, 10.45, 9.01], [1.22, 0.8, 7.86], [3.84, 5.24, 1.95], [0.26, 3.46, 7.65], [2.92, 5.21, 5.12], [3.0, 9.6, 0.98], [7.45, 2.86, 6.51], [0.98, 6.01, 6.56], [8.05, 9.16, 7.68], [7.61, 8.13, 0.18], [4.93, 3.36, 0.13], [9.89, 4.15, 0.15], [7.03, 5.59, 5.93], [3.57, 8.07, 9.69], [7.71, 6.78, 8.08], [9.7, 8.29, 9.28], [7.07, 9.87, 4.94], [9.9, 10.03, 6.39], [10.23, 4.66, 2.83], [8.42, 7.84, 5.17], [1.9, 3.69, 3.09], [3.47, 5.69, 10.45], [10.15, 0.52, 2.31], [9.24, 1.42, 0.21], [8.21, 5.52, 1.35], [2.98, 6.11, 7.77], [1.57, 1.82, 5.66], [0.65, 4.06, 5.22], [6.76, 4.35, 8.42], [10.52, 5.95, 8.68], [6.35, 1.3, 0.81], [8.41, 1.15, 4.58], [4.25, 4.14, 8.84], [5.26, 5.14, 4.0]], "Si": [[9.33, 9.7, 3.94], [6.28, 7.49, 4.28], [6.38, 0.88, 3.3], [1.54, 6.79, 9.79], [3.65, 1.4, 7.09], [9.81, 7.15, 3.3], [7.75, 0.59, 7.09], [9.79, 7.51, 6.99], [3.41, 0.64, 4.55], [2.58, 7.7, 5.54], [9.59, 9.76, 0.38], [4.53, 7.69, 1.05], [8.5, 5.52, 9.77], [6.06, 8.44, 8.97], [3.9, 1.07, 0.26], [0.39, 2.47, 9.74]], "Ta": [[8.68, 2.5, 8.73], [1.18, 0.48, 0.24], [6.0, 5.9, 10.47], [5.06, 3.94, 6.49], [5.72, 1.76, 8.84], [10.19, 6.99, 0.75], [8.42, 2.73, 2.31], [1.28, 8.58, 7.84], [4.41, 2.56, 2.6], [1.44, 6.38, 3.43]]}}, "density": {"method": "The volume that VASP's r²SCAN gave after the learned potential's quench.", "known_error": "Against 31 measured amorphous metals it was 3% high on average, and its root-mean-square error in a change was 9%.", "g_per_cm3": 8.51}}